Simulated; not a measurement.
{"formula": "Fr2ZnFe(CN)6", "space_group": "Fm-3m", "property": "orbital make-up of the electronic states", "method": {"name": "r²SCAN, with Löwdin's projections of the states", "program": "our DFT code", "known_error": "In our tests on 61 crystals, our DFT code and VASP agreed within 0.05 eV on a centre and 1 point on a share nine times in ten, but another choice of orbitals often changes a share by 10 to 60% of itself, and typically moves a centre by 0.1 eV, or by 0.3 for an early metal's d and 0.7 for a metal's p."}, "notes": ["Our DFT code projects the states on free atoms' orbitals, made orthogonal by Löwdin's method, and our own script averages over energy, so counts and shares are approximate.", "A shell's centre is the mean energy of the middle 80% of its filled states, over all its element's atoms, and its marks are the means around their 10% and 90% points. Its count includes its share of the bonds, so a formally empty shell has one too.", "What a shell has below the lowest energy that is counted, as in the 2s bands of N, O and F, is left out, so its count can be short.", "In our tests against measurement (in arXiv:1505.05245 and arXiv:2007.11150), r²SCAN put the d states of Zn and Cd 1.6 to 3.2 eV too high.", "Energies are from the valence-band top, and states are counted down to −12 eV, or −17 for Zn 3d. A shell may have gaps between its marks, so its centre is a mean and needn't be a level. Weight in a distant band can pull a mark far out, and the centre too.", "The shares of the highest filled and the lowest empty state are means over any states that are degenerate with them. Those within 0.3 eV can differ, since a flatter band nearby can outweigh that state.", "The rest of the states lies in shells that aren't named, such as most elements' outer s, or in no orbital, as between the atoms. At the lowest empty state it is so large that the named shells are a poor description. Most metals' empty p shells aren't projected on, so their neighbours' counts and shares take in part of that weight.", "The values leave out spin–orbit coupling.", "The remaining notes are on the crystal's structure and ground state.", "Nearly all the compounds of Fr from which the hull is built are copies of like elements' compounds, so a missing competing phase is likelier than usual.", "The gap in r²SCAN is typically 20 to 30% too narrow, by our tests."], "values": {"filled_shells": {"Zn 3d": {"electrons_per_atom": 10.0, "centre_eV": -4.75, "lower_mark_eV": -6.4, "upper_mark_eV": -2.4}, "Fe 3d": {"electrons_per_atom": 6.8, "centre_eV": -1.44, "lower_mark_eV": -5.0, "upper_mark_eV": -0.1}, "C 2p": {"electrons_per_atom": 2.5, "centre_eV": -3.94, "lower_mark_eV": -6.8, "upper_mark_eV": -2.5}, "N 2p": {"electrons_per_atom": 3.8, "centre_eV": -3.74, "lower_mark_eV": -6.9, "upper_mark_eV": -1.5}}, "shares_within_0.3_eV_of_the_valence_band_top_percent": {"Fe 3d": 73, "N 2p": 25, "the rest": 1}, "shares_within_0.3_eV_of_the_conduction_band_bottom_percent": {"Fe 3d": 34, "C 2p": 20, "N 2p": 13, "the rest": 33}, "shares_of_the_highest_filled_state_percent": {"Fe 3d": 74, "N 2p": 25, "the rest": 1}, "shares_of_the_lowest_empty_state_percent": {"Fe 3d": 36, "C 2p": 8, "N 2p": 5, "the rest": 52}}, "structure": {"cell": {"a": 10.373}, "sites": [["Fr", "8c", 0.25, 0.25, 0.25], ["Zn", "4a", 0, 0, 0], ["Fe", "4b", 0.5, 0.5, 0.5], ["C", "24e", 0.3185, 0, 0], ["N", "24e", 0.2059, 0, 0]], "relaxed_in": "r²SCAN", "starting_structure": "a guess, made by putting other elements into another crystal's structure, with its cell estimated from like compounds, by learned potentials and a fit to DFT's volumes"}, "ground_state": {"method": "r²SCAN", "program": "our DFT code", "energy_above_hull_meV_per_atom": 0, "magnetic_order": "none"}, "run_times": {"this_property": ["Our DFT code, r²SCAN single point with density of states (16 atoms, 5×5×5 k-mesh, 10×10×10 k-mesh for the density of states): 20 s on 16 vCPUs (Intel Xeon)."]}}